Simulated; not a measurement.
{"formula": "SrSnS2", "space_group": "Cm", "property": "second-order optical susceptibility", "method": {"name": "r²SCAN perturbation theory to third order, for the electrons at low frequency with the ions held, on the structure from r²SCAN+rVV10", "program": "The DFT code, with our own scripts for the figures over directions", "known_error": "The error of these figures isn't known, since our tests against measurement counted no such run."}, "notes": ["The response has local fields but no excitons, and keeps r²SCAN's own gap, which is about 0.7 eV on its k-mesh, though a mesh can miss the band edges.", "Where a cation has a lone pair, as Pb, Bi and Sn can, r²SCAN can greatly overstate the polar distortion, as it did in PbTiO₃ and Sn₂P₂S₆.", "The values leave out spin–orbit coupling."], "caution": "Some of these results are doubtful; see the notes after them.", "values": {"powder_d_pm_per_V": null, "largest_d_with_pump_and_harmonic_polarised_alike_pm_per_V": null}, "structure": {"cell": {"a": 5.958, "b": 5.909, "c": 5.965, "beta": 95.07}, "sites": [["Sr", "2a", 0, 0, 0], ["Sn", "2a", 0.517, 0, 0.4958], ["S", "2a", 0.0749, 0, 0.5029], ["S", "2a", 0.5035, 0, 0.06]], "relaxed_in": "r²SCAN+rVV10", "starting_structure": "a calculated one from the Alexandria database"}, "ground_state": {"method": "r²SCAN+rVV10", "program": "dft", "energy_above_hull_meV_per_atom": 30, "magnetic_order": "none"}, "notes_on_the_results": {"notes": ["This run failed a check, so its figures are only in these notes, as calculated, and aren't given as values. In r²SCAN+rVV10 the least direct gap is only 0.62 eV, under our limit of 0.7 eV, below which a response of third order depends strongly on the gap, and may not be converged.", "d = χ⁽²⁾/2 in pm/V, with x along a, y along b and z normal to both: d₁₁ = +197, d₃₂ = +142, d₁₂ = −133, d₃₁ = +54.6, d₃₃ = −34.4, d₁₃ = +27.2, and symmetry gives the rest.", "Kurtz and Perry's root mean square over orientations, as for a powder, is 147 pm/V. With the pump and its harmonic polarised alike, d reaches 222 pm/V, at θ = 74° from z and φ = 0° from x.", "The electrons' refractive index at low frequency is 2.840 for light polarised at θ = 11° from z and φ = 0° from x; 3.038 at θ = 79° from z and φ = 180° from x; 3.502 along b (x lies along a, and z is normal to a and b). Miller's ratio, the powder's d over the cube of the mean susceptibility of 8.86, is 0.212 pm/V. The run bounds its own numerical error at 0.22 pm/V in an entry of d.", "A vibration at Γ is imaginary, at 44i cm⁻¹, so in r²SCAN+rVV10 the crystal would distort, unless zero-point motion or heat holds it. The values are for the structure as it stands.", "The remaining notes are on the crystal's structure and ground state.", "The crystal lies 30 meV per atom above another structure of this formula, one built by analogy with a form of BaSnS₂, in space group P2_1/c.", "At its size, the gap in r²SCAN+rVV10 is typically 20 to 40% too narrow, by our tests, and can be under half the real one."]}, "run_times": {"this_property": ["r²SCAN DFPT Raman tensors and χ⁽²⁾ with their ground state (4 atoms, 144 k-points, 700-point k-mesh for the density and further k-points of its own for the field's response): 16 min on 16 vCPUs (Intel Xeon)."]}}